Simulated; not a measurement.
{"formula": "NbCr2", "space_group": "Fd-3m", "property": "relaxed structure and ground state", "method": {"name": "PBE0", "program": "dft", "in_general": "The crystal is relaxed with density functional theory in a plane-wave PAW code, using PBE0, a hybrid functional with a quarter of exact exchange, with spin. DFT starts from a learned potential's guess (PET-MAD or PET-OMat) where that lies near the starting structure, and from the starting structure too where the guess goes far. A few collinear magnetic orders are tried wherever a moment survives, and the relaxation keeps the starting symmetry unless such an order lowers it. All this is at 0 K, for perfectly ordered crystals, without zero-point energy, spin–orbit coupling, a Hubbard U or long-range dispersion forces. Here r²SCAN relaxes each crystal first and searches its magnetic orders. PBE0 then relaxes it again on a coarser k-mesh, and its energy is corrected to the usual mesh by the change that r²SCAN shows between the two. In HSE06, where we tested it, that leaves an error of about 2 meV per atom in an insulator, and up to 20 in a metal. Where both functionals give a crystal no moments and a gap of over 0.15 eV, and r²SCAN shows that the coarser mesh displaces its structure, that is corrected in the same way."}, "notes": ["PBE0 began from r²SCAN's result, and ran on a coarser k-mesh. Its energy is corrected to the usual mesh by the change that r²SCAN shows between the two, which in a metal leaves it uncertain by 5 to 20 meV per atom."], "structure": {"origin_choice": 2, "cell": {"a": 6.87}, "sites": [["Nb", "8a", 0.125, 0.125, 0.125], ["Cr", "16d", 0.5, 0.5, 0.5]], "relaxed_in": "PBE0", "starting_structure": "a measured one from the Crystallography Open Database", "before_relaxation": {"space_group": "Fd-3m", "origin_choice": 2, "cell": {"a": 6.974}, "sites": [["Nb", "8a", 0.125, 0.125, 0.125], ["Cr", "16d", 0.5, 0.5, 0.5]]}}, "values": {"volume_Å3_per_atom": 13.51, "density_g_per_cm3": 8.07, "formation_energy_eV_per_atom": 0.697, "band_gap_eV": 0.0, "magnetic_order": "none"}, "measured": ["Measured at an unlisted temperature: a = 6.974 Å (Izvestiya Akademii Nauk SSSR, Neorganicheskie Materialy 1, 2205, 1965; COD 1524739). The relaxed volume is 4.4% smaller."], "notes_on_the_results": {"notes": ["Relaxed NbCr₂: space group Fd-3m, 6 atoms in the primitive cell, 13.51 Å³ per atom, 8.07 g/cm³", "Neighbours: Nb has 12 Cr at 2.85 Å and 4 Nb at 2.97 Å. Cr has 6 Cr at 2.43 Å and 6 Nb at 2.85 Å [icosahedron].", "Formation energy: 0.697 eV per atom, from bcc Nb (space group Im-3m) and antiferromagnetic bcc Cr (space group Im-3m).", "Magnetism: no moments. No lower state with moments came from a search in r²SCAN, or from a start with high spins in PBE0.", "r²SCAN had relaxed the crystal to 13.77 Å³ per atom.", "Band gap (PBE0): none, so it is a metal."]}, "run_times": {"this_calculation": ["r²SCAN single point, 21 runs: from 1 s (6 atoms, 5×5×5 k-mesh) to 70 s (12 atoms, 216 k-points, spin-polarised, light settings) on 4 vCPUs (AMD EPYC), summing to 8.3 min.", "r²SCAN relaxation (6 atoms, 8×8×8 k-mesh, 4 steps): 9 s on 4 vCPUs (AMD EPYC).", "r²SCAN relaxation, 4 runs (12 atoms, spin-polarised): from 43 s (242 k-points, 8 steps) to 91 s (192 k-points, 10 steps) on 16 vCPUs (AMD EPYC), summing to 4.6 min.", "PBE0 single point, 3 runs (6 atoms, 5×5×5 k-mesh): from 15 s to 66 s (spin-polarised) on 16 vCPUs, summing to 2.0 min.", "PBE0 relaxation (6 atoms, 5×5×5 k-mesh, 4 steps): 31 s on 16 vCPUs (AMD EPYC).", "Together these used 2.5 vCPU-hours."]}}